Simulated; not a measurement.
{"formula": "V2F7", "space_group": "C2/c", "property": "infrared spectrum", "method": {"name": "r²SCAN+U (U = 1 eV on V), from the harmonic vibrations at Γ and the Born charges, with those charges from Berry phases, and with the electronic permittivity in HSE06", "program": "dft", "known_error": "In our tests of r²SCAN on 200 measured infrared and Raman lines of 41 crystals, half of the frequencies were within 1.6% and nine in ten within 7%, soft ones worst, but no intensity was compared with a measurement; none of those tests was on a magnet."}, "notes": ["In our tests HSE06's electronic permittivity was 5% below the measured one in MnO, and 7 to 25% below PBEsol+U's in four oxides.", "By symmetry, the optical modes are 10Ag + 11Bg, seen in Raman spectra alone; and 15Au + 15Bu, seen in infrared spectra alone.", "Only a few kinds of bond are examined in naming a mode's motion, so it may also stretch others.", "The lines are at their harmonic, transverse frequencies. Stability away from Γ wasn't calculated. Intensities are areas, averaged over directions and for a mole of the formula as it's written. A relative one has the largest as 100, and is null where symmetry forbids the line. Brackets give the direction of the field that is absorbed. Only the main shares of the kinetic energy are given.", "The remaining notes are on the crystal's structure and ground state.", "In our tests on five chlorides and bromides, the gap in r²SCAN with a U was up to 1.5 eV too narrow. We have tested no fluoride, whose gap may be several eV too narrow.", "r²SCAN+U can choose the wrong magnetic order, or give one to a crystal that really has none.", "With a U, an order of the d orbitals can distort a crystal far more than it really does."], "values": {"infrared_active_lines": 30, "strongest_line_cm-1": 477, "its_intensity_km_per_mol": 1164, "total_intensity_km_per_mol": 4128, "highest_polar_longitudinal_frequency_cm-1": 834, "lines": [{"frequency_cm-1": 54, "symmetry": "Ag", "relative_intensity": null, "raman_active": true, "kinetic_energy": "F 100%"}, {"frequency_cm-1": 85, "symmetry": "Au (∥ b)", "relative_intensity": 0, "raman_active": false, "kinetic_energy": "F 69%, V 31%"}, {"frequency_cm-1": 92, "symmetry": "Bg", "relative_intensity": null, "raman_active": true, "kinetic_energy": "F 100%"}, {"frequency_cm-1": 97, "symmetry": "Bu (⊥ b)", "relative_intensity": 0, "raman_active": false, "kinetic_energy": "F 56%, V 44%"}, {"frequency_cm-1": 102, "symmetry": "Au (∥ b)", "relative_intensity": 0, "raman_active": false, "kinetic_energy": "F 81%, V 19%"}, {"frequency_cm-1": 123, "symmetry": "Bg", "relative_intensity": null, "raman_active": true, "kinetic_energy": "F 100%"}, {"frequency_cm-1": 126, "symmetry": "Au (∥ b)", "relative_intensity": 1, "raman_active": false, "kinetic_energy": "F 80%, V 20%"}, {"frequency_cm-1": 128, "symmetry": "Bu (⊥ b)", "relative_intensity": 6, "raman_active": false, "kinetic_energy": "F 83%, V 17%"}, {"frequency_cm-1": 131, "symmetry": "Bu (⊥ b)", "relative_intensity": 11, "raman_active": false, "kinetic_energy": "F 86%"}, {"frequency_cm-1": 135, "symmetry": "Ag", "relative_intensity": null, "raman_active": true, "kinetic_energy": "F 100%"}, {"frequency_cm-1": 139, "symmetry": "Au (∥ b)", "relative_intensity": 0, "raman_active": false, "kinetic_energy": "F 64%, V 36%"}, {"frequency_cm-1": 146, "symmetry": "Bu (⊥ b)", "relative_intensity": 1, "raman_active": false, "kinetic_energy": "F 51%, V 49%"}, {"frequency_cm-1": 166, "symmetry": "Bg", "relative_intensity": null, "raman_active": true, "kinetic_energy": "F 100%"}, {"frequency_cm-1": 181, "symmetry": "Ag", "relative_intensity": null, "raman_active": true, "kinetic_energy": "F 100%"}, {"frequency_cm-1": 186, "symmetry": "Au (∥ b)", "relative_intensity": 0, "raman_active": false, "kinetic_energy": "V 53%, F 47%"}, {"frequency_cm-1": 193, "symmetry": "Bu (⊥ b)", "relative_intensity": 6, "raman_active": false, "kinetic_energy": "F 81%, V 19%"}, {"frequency_cm-1": 208, "symmetry": "Bg", "relative_intensity": null, "raman_active": true, "kinetic_energy": "F 100%"}, {"frequency_cm-1": 213, "symmetry": "Au (∥ b)", "relative_intensity": 5, "raman_active": false, "kinetic_energy": "V 53%, F 47%"}, {"frequency_cm-1": 215, "symmetry": "Bu (⊥ b)", "relative_intensity": 0, "raman_active": false, "kinetic_energy": "F 53%, V 47%"}, {"frequency_cm-1": 234, "symmetry": "Bg", "relative_intensity": null, "raman_active": true, "kinetic_energy": "F 100%"}, {"frequency_cm-1": 236, "symmetry": "Bu (⊥ b)", "relative_intensity": 10, "raman_active": false, "kinetic_energy": "F 70%, V 30%"}, {"frequency_cm-1": 239, "symmetry": "Ag", "relative_intensity": null, "raman_active": true, "kinetic_energy": "F 100%"}, {"frequency_cm-1": 246, "symmetry": "Au (∥ b)", "relative_intensity": 0, "raman_active": false, "kinetic_energy": "F 82%, V 18%"}, {"frequency_cm-1": 250, "symmetry": "Au (∥ b)", "relative_intensity": 0, "raman_active": false, "kinetic_energy": "F 91%"}, {"frequency_cm-1": 258, "symmetry": "Bu (⊥ b)", "relative_intensity": 12, "raman_active": false, "kinetic_energy": "F 78%, V 22%"}, {"frequency_cm-1": 284, "symmetry": "Ag", "relative_intensity": null, "raman_active": true, "kinetic_energy": "F 100%"}, {"frequency_cm-1": 285, "symmetry": "Bg", "relative_intensity": null, "raman_active": true, "kinetic_energy": "F 100%", "motion": "stretches V–F"}, {"frequency_cm-1": 296, "symmetry": "Ag", "relative_intensity": null, "raman_active": true, "kinetic_energy": "F 100%"}, {"frequency_cm-1": 309, "symmetry": "Bu (⊥ b)", "relative_intensity": 0, "raman_active": false, "kinetic_energy": "F 84%, V 16%"}, {"frequency_cm-1": 318, "symmetry": "Bg", "relative_intensity": null, "raman_active": true, "kinetic_energy": "F 100%"}, {"frequency_cm-1": 320, "symmetry": "Au (∥ b)", "relative_intensity": 0, "raman_active": false, "kinetic_energy": "F 92%"}, {"frequency_cm-1": 322, "symmetry": "Bg", "relative_intensity": null, "raman_active": true, "kinetic_energy": "F 100%"}, {"frequency_cm-1": 339, "symmetry": "Ag", "relative_intensity": null, "raman_active": true, "kinetic_energy": "F 100%"}, {"frequency_cm-1": 443, "symmetry": "Ag", "relative_intensity": null, "raman_active": true, "kinetic_energy": "F 100%", "motion": "stretches V–F"}, {"frequency_cm-1": 447, "symmetry": "Bu (⊥ b)", "relative_intensity": 10, "raman_active": false, "kinetic_energy": "V 77%, F 23%", "motion": "stretches V–F"}, {"frequency_cm-1": 455, "symmetry": "Au (∥ b)", "relative_intensity": 3, "raman_active": false, "kinetic_energy": "V 76%, F 24%", "motion": "stretches V–F"}, {"frequency_cm-1": 460, "symmetry": "Bu (⊥ b)", "relative_intensity": 35, "raman_active": false, "kinetic_energy": "V 65%, F 35%", "motion": "stretches V–F"}, {"frequency_cm-1": 464, "symmetry": "Au (∥ b)", "relative_intensity": 0, "raman_active": false, "kinetic_energy": "V 64%, F 36%", "motion": "stretches V–F"}, {"frequency_cm-1": 473, "symmetry": "Au (∥ b)", "relative_intensity": 19, "raman_active": false, "kinetic_energy": "V 65%, F 35%", "motion": "stretches V–F"}, {"frequency_cm-1": 477, "symmetry": "Bu (⊥ b)", "relative_intensity": 100, "raman_active": false, "kinetic_energy": "F 81%, V 19%", "motion": "stretches V–F"}, {"frequency_cm-1": 483, "symmetry": "Au (∥ b)", "relative_intensity": 8, "raman_active": false, "kinetic_energy": "F 78%, V 22%", "motion": "stretches V–F"}, {"frequency_cm-1": 488, "symmetry": "Bu (⊥ b)", "relative_intensity": 51, "raman_active": false, "kinetic_energy": "F 71%, V 29%", "motion": "stretches V–F"}, {"frequency_cm-1": 491, "symmetry": "Au (∥ b)", "relative_intensity": 12, "raman_active": false, "kinetic_energy": "F 62%, V 38%", "motion": "stretches V–F"}, {"frequency_cm-1": 501, "symmetry": "Bu (⊥ b)", "relative_intensity": 9, "raman_active": false, "kinetic_energy": "F 78%, V 22%", "motion": "stretches V–F"}, {"frequency_cm-1": 523, "symmetry": "Bg", "relative_intensity": null, "raman_active": true, "kinetic_energy": "F 100%", "motion": "stretches V–F"}, {"frequency_cm-1": 580, "symmetry": "Ag", "relative_intensity": null, "raman_active": true, "kinetic_energy": "F 100%", "motion": "stretches V–F"}, {"frequency_cm-1": 612, "symmetry": "Bg", "relative_intensity": null, "raman_active": true, "kinetic_energy": "F 100%", "motion": "stretches V–F"}, {"frequency_cm-1": 678, "symmetry": "Ag", "relative_intensity": null, "raman_active": true, "kinetic_energy": "F 100%", "motion": "stretches V–F"}, {"frequency_cm-1": 681, "symmetry": "Bg", "relative_intensity": null, "raman_active": true, "kinetic_energy": "F 100%", "motion": "stretches V–F"}, {"frequency_cm-1": 760, "symmetry": "Au (∥ b)", "relative_intensity": 47, "raman_active": false, "kinetic_energy": "F 57%, V 43%", "motion": "stretches V–F"}, {"frequency_cm-1": 774, "symmetry": "Bu (⊥ b)", "relative_intensity": 2, "raman_active": false, "kinetic_energy": "F 55%, V 45%", "motion": "stretches V–F"}]}, "structure": {"cell": {"a": 12.975, "b": 6.544, "c": 7.307, "beta": 123.98}, "sites": [["V", "4a", 0, 0, 0], ["V", "4c", 0.25, 0.25, 0], ["F", "4e", 0, 0.0992, 0.25], ["F", "8f", 0.1229, 0.2018, 0.0545], ["F", "8f", 0.1312, 0.1923, 0.6933], ["F", "8f", 0.2098, 0.4932, 0.4532]], "relaxed_in": "r²SCAN+U (U = 1 eV on V)", "starting_structure": "a calculated one from the Materials Project"}, "ground_state": {"method": "r²SCAN+U", "program": "dft", "energy_above_hull_meV_per_atom": 7, "magnetic_order": "antiferromagnetic"}, "notes_on_the_results": {"notes": ["The Born charges, as means over directions and each element's atoms, are 3.98 for V and −1.14 for F. A line's dipole needn't follow from the mean Born charges, since their principal values run from 2.81 to 5.07 for V and from −2.66 to −0.46 for F.", "The remaining notes are on the crystal's structure and ground state.", "The crystal's relaxation began in space group Imma with 18 atoms in the primitive cell, and didn't keep that symmetry."]}, "run_times": {"this_property": ["r²SCAN+U finite-difference Γ-point phonons with their ground state (18 atoms, 120 k-points, spin-polarised): 2.1 h on 16 vCPUs (Intel Xeon).", "r²SCAN+U single point with Berry-phase polarisation, 28 runs (18 atoms, 6×6×6 k-mesh, spin-polarised): 35 s to 2.8 min each on 16 vCPUs, summing to 49 min.", "HSE06 single point (18 atoms, 36 k-points, spin-polarised): 8.7 min on 16 vCPUs (Intel Xeon).", "HSE06 DFPT permittivity and Born charges with their ground state (18 atoms, 36 k-points, further k-points of its own for the field's response, spin-polarised): 9.6 min on 32 vCPUs (Intel Xeon).", "Together these used 54 vCPU-hours."]}}